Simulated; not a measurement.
{"formula": "BaAl2TeO6", "space_group": "C2/c", "property": "spin–orbit splittings at the band edges", "method": {"name": "r²SCAN with spin–orbit coupling", "program": "dft", "known_error": "In our tests on 11 semiconductors with no atom heavier than tellurium, r²SCAN's split-off energies were typically 5% under the measured ones (in Carrier and Wei, arXiv:cond-mat/0403409), while its gaps are usually too narrow, and its spin splittings have had only one test against measurement (Sakano et al., arXiv:1205.3005)."}, "notes": ["The bands, and so the gap, were made self-consistent with spin–orbit coupling, with no atom moved.", "The crystal has an inversion, which with time reversal keeps every level twofold, so no band's spins are split.", "Coordinates of k are in the reciprocal axes of the conventional cell.", "The remaining notes are on the crystal's structure and ground state.", "The gap in r²SCAN is typically 20 to 30% too narrow, by our tests."], "values": {"r²SCAN_gap_without_the_coupling_eV": 3.75, "r²SCAN_gap_with_the_coupling_eV": 3.72, "valence_top_at": "zone-boundary point k = (0.5, 0.5, 0)", "conduction_bottom_at": "near k = (0.67, 0, 0)", "valence_spin_splitting_meV": 0, "valence_spin_splitting_coefficient_α_eV_Å": 0, "conduction_spin_splitting_meV": 0, "conduction_spin_splitting_coefficient_α_eV_Å": 0}, "structure": {"cell": {"a": 10.567, "b": 10.021, "c": 5.891, "beta": 106.76}, "sites": [["Ba", "4e", 0, 0.1487, 0.25], ["Al", "8f", 0.2286, 0.0913, 0.809], ["Te", "4e", 0, 0.6423, 0.25], ["O", "8f", 0.1098, 0.3489, 0.1002], ["O", "8f", 0.1168, 0.2276, 0.6886], ["O", "8f", 0.1898, 0.0115, 0.0504]], "relaxed_in": "r²SCAN", "starting_structure": "a calculated one from the Alexandria database"}, "ground_state": {"method": "r²SCAN", "program": "dft", "energy_above_hull_meV_per_atom": 96, "magnetic_order": "none"}, "notes_on_the_results": {"notes": ["Without the coupling, neither edge is a threefold level that lies clear of the other bands, so no split-off energy is given."]}, "run_times": {"this_property": ["r²SCAN+SOC single point with band energies (20 atoms, 36 k-points, with a search for the band edges over many further k-points): 17 s on 16 vCPUs (AMD EPYC)."]}}